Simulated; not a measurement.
{"formula": "VO(SeO3)·H2O", "space_group": "P-1", "property": "phonon spectrum", "method": {"name": "harmonic phonons by finite displacements in r²SCAN+U+rVV10", "program": "The DFT code for the forces and phonopy 4.13 for the interpolation, with our own scripts for the force constants and sums", "known_error": "In our tests of r²SCAN on magnetic insulators, mostly with a U, the highest optical frequency at Γ, without any longitudinal shift, was typically 1% from the measured one and at worst 35% (17 crystals), and the entropy, which lacks the spins' part, up to 22% too low (4)."}, "notes": ["The force constants are from frozen waves at 8 distinct wavevectors, on a superlattice that is at least 11 Å across.", "The LO–TO splitting is from Born charges and ε∞ found by perturbation theory with PBEsol+U, on the crystal as relaxed in PBEsol+U, with a U of 2.4 eV on V, so the longitudinal modes and the highest frequency are less sure than the rest.", "The optical frequencies at Γ are without the shift of the longitudinal modes.", "The sums over the modes are given whether or not the crystal survives to each temperature, and leave out anharmonicity, thermal expansion and the spins' part.", "An instability between the calculated wavevectors could be missed, as could a weak one to a uniform strain.", "The Debye temperature is that of a Debye spectrum with the same mean frequency, and can lie far from the usual one, which rests on the sound waves.", "The dispersion's lines are in the reciprocal axes of the conventional cell, and run from Γ up to the wave that doubles the primitive cell. A point with * is interpolated, which is least sure for the lowest branches, and can make a real mode imaginary. At ζ = 0 the longitudinal modes have their shift for that direction.", "Wavevectors q are in the reciprocal axes of the conventional cell.", "The remaining notes are on the crystal's structure and ground state.", "r²SCAN+U+rVV10 can choose the wrong magnetic order, or give one to a crystal that really has none.", "A U can give moments to a compound with one d electron that really has none, as it does the metal SrVO₃, and VO₂, whose ions really pair."], "caution": "Some of these results are doubtful; see the notes after them.", "values": {"has_imaginary_modes": false, "highest_frequency_cm-1": 3698, "optical_frequencies_at_gamma_cm-1": [113, 118, 126, 131, 138, 142, 147, 153, 169, 190, 207, 207, 218, 227, 235, 252, 267, 268, 306, 314, 324, 327, 349, 356, 386, 393, 410, 427, 462, 501, 505, 512, 527, 530, 568, 600, 626, 640, 696, 711, 738, 839, 841, 996, 1005, 1650, 1662, 3473, 3474, 3677, 3681], "highest_longitudinal_frequency_at_gamma_cm-1": 3698, "frequencies_at_zone_boundary_cm-1": {"q = (1/2, 1/2, 0)": [42, 59, 93, 102, 117, 120, 135, 138, 152, 165, 172, 186, 188, 201, 204, 214, 231, 235, 250, 259, 274, 310, 313, 325, 341, 345, 351, 382, 383, 406, 430, 463, 499, 505, 513, 519, 552, 568, 604, 614, 663, 673, 711, 753, 846, 847, 1004, 1026, 1662, 1662, 3475, 3494, 3678, 3679], "q = (0, 1/2, 0)": [44, 56, 61, 100, 107, 123, 128, 143, 152, 158, 167, 194, 199, 209, 209, 217, 231, 236, 239, 271, 275, 308, 314, 317, 338, 341, 371, 376, 381, 429, 447, 448, 494, 510, 515, 530, 553, 579, 615, 624, 650, 705, 716, 759, 838, 870, 1013, 1018, 1648, 1665, 3474, 3477, 3680, 3680], "q = (0, 0, 1/2)": [58, 60, 69, 94, 127, 135, 136, 141, 156, 161, 171, 179, 186, 196, 203, 204, 219, 255, 258, 264, 267, 317, 327, 333, 339, 339, 355, 373, 386, 410, 428, 470, 508, 510, 526, 533, 541, 552, 638, 644, 686, 688, 723, 768, 845, 846, 998, 1005, 1644, 1668, 3470, 3483, 3677, 3690], "q = (0, 1/2, 1/2)": [59, 75, 79, 89, 118, 128, 134, 157, 163, 174, 185, 197, 201, 201, 214, 216, 227, 232, 235, 268, 277, 290, 301, 335, 345, 355, 357, 378, 378, 432, 440, 455, 496, 508, 523, 549, 557, 560, 628, 649, 664, 692, 742, 746, 848, 854, 1006, 1016, 1645, 1665, 3470, 3483, 3679, 3681], "q = (1/2, 0, 1/2)": [72, 91, 96, 108, 118, 136, 141, 157, 176, 179, 182, 185, 194, 208, 209, 224, 226, 234, 254, 269, 280, 287, 303, 323, 347, 358, 365, 365, 387, 421, 433, 468, 498, 513, 515, 537, 558, 563, 629, 644, 648, 714, 734, 734, 861, 863, 1004, 1007, 1648, 1664, 3471, 3483, 3677, 3681], "q = (1/2, 1/2, 1/2)": [75, 87, 93, 98, 121, 127, 132, 161, 163, 166, 171, 189, 202, 203, 209, 221, 230, 237, 250, 250, 269, 306, 314, 332, 345, 349, 358, 372, 376, 403, 424, 462, 509, 515, 525, 528, 544, 563, 645, 653, 666, 688, 699, 737, 849, 850, 1013, 1016, 1642, 1671, 3471, 3487, 3677, 3680], "q = (1/2, 0, 0)": [80, 88, 93, 96, 130, 131, 142, 146, 152, 158, 173, 186, 194, 200, 212, 217, 222, 233, 259, 262, 280, 315, 316, 326, 338, 343, 351, 379, 380, 428, 430, 464, 501, 502, 523, 539, 563, 571, 610, 615, 674, 678, 716, 748, 851, 882, 1002, 1008, 1646, 1667, 3474, 3487, 3677, 3680]}, "dispersion_cm-1": {"(ζ, 0, 0)": {"ζ = 0": [0, 0, 0, 113, 126, 131, 138, 140, 142, 153, 160, 169, 190, 207, 213, 218, 227, 237, 259, 267, 276, 306, 319, 327, 327, 349, 356, 386, 396, 426, 427, 462, 501, 512, 525, 530, 542, 573, 612, 626, 658, 696, 711, 741, 841, 886, 1001, 1005, 1651, 1662, 3473, 3489, 3677, 3682], "ζ = 1/4*": [44, 51, 80, 114, 122, 131, 133, 141, 145, 158, 171, 178, 191, 205, 214, 217, 226, 231, 258, 271, 273, 317, 320, 323, 335, 339, 354, 381, 393, 425, 431, 461, 501, 507, 525, 535, 552, 573, 610, 621, 665, 687, 712, 747, 845, 885, 1001, 1007, 1648, 1665, 3474, 3488, 3677, 3681], "ζ = 1/2": [80, 88, 93, 96, 130, 131, 142, 146, 152, 158, 173, 186, 194, 200, 212, 217, 222, 233, 259, 262, 280, 315, 316, 326, 338, 343, 351, 379, 380, 428, 430, 464, 501, 502, 523, 539, 563, 571, 610, 615, 674, 678, 716, 748, 851, 882, 1002, 1008, 1646, 1667, 3474, 3487, 3677, 3680]}, "(0, ζ, 0)": {"ζ = 0": [0, 0, 0, 113, 126, 126, 131, 139, 142, 152, 153, 169, 190, 207, 211, 218, 227, 237, 253, 267, 277, 306, 321, 327, 329, 349, 356, 386, 396, 418, 427, 462, 501, 511, 512, 530, 546, 580, 618, 626, 644, 696, 711, 759, 841, 868, 1005, 1018, 1654, 1662, 3473, 3478, 3677, 3688], "ζ = 1/4*": [34, 36, 85, 88, 119, 121, 129, 141, 148, 151, 166, 179, 190, 205, 215, 220, 221, 235, 250, 266, 276, 310, 319, 322, 333, 345, 362, 382, 387, 423, 436, 457, 499, 510, 513, 528, 550, 580, 617, 625, 647, 701, 713, 759, 839, 870, 1009, 1018, 1651, 1664, 3473, 3477, 3677, 3685], "ζ = 1/2": [44, 56, 61, 100, 107, 123, 128, 143, 152, 158, 167, 194, 199, 209, 209, 217, 231, 236, 239, 271, 275, 308, 314, 317, 338, 341, 371, 376, 381, 429, 447, 448, 494, 510, 515, 530, 553, 579, 615, 624, 650, 705, 716, 759, 838, 870, 1013, 1018, 1648, 1665, 3474, 3477, 3680, 3680]}, "(0, 0, ζ)": {"ζ = 0": [0, 0, 0, 113, 124, 126, 131, 142, 146, 148, 153, 169, 195, 207, 207, 218, 227, 239, 257, 267, 271, 306, 321, 324, 327, 349, 357, 386, 402, 416, 427, 462, 501, 512, 524, 530, 535, 568, 626, 640, 693, 696, 711, 759, 841, 849, 1000, 1005, 1650, 1662, 3473, 3481, 3677, 3694], "ζ = 1/4*": [25, 40, 83, 107, 114, 126, 130, 136, 151, 159, 167, 169, 192, 202, 205, 216, 219, 247, 258, 264, 270, 311, 322, 327, 336, 347, 355, 384, 389, 413, 427, 467, 504, 512, 524, 530, 538, 562, 631, 641, 690, 693, 717, 763, 843, 848, 999, 1005, 1646, 1666, 3471, 3482, 3677, 3692], "ζ = 1/2": [58, 60, 69, 94, 127, 135, 136, 141, 156, 161, 171, 179, 186, 196, 203, 204, 219, 255, 258, 264, 267, 317, 327, 333, 339, 339, 355, 373, 386, 410, 428, 470, 508, 510, 526, 533, 541, 552, 638, 644, 686, 688, 723, 768, 845, 846, 998, 1005, 1644, 1668, 3470, 3483, 3677, 3690]}}, "density_of_states": {"bin_width_cm-1": 200, "percent_of_modes": [24, 29, 17, 11, 4, 4, 0, 0, 4, 0, 0, 0, 0, 0, 0, 0, 0, 4, 4]}, "mean_frequency_cm-1": 672, "mean_frequency_by_element_cm-1": {"V": 328, "H": 1637, "Se": 258, "O": 437}, "debye_temperature_of_the_mean_frequency_K": 1289, "widest_gap_cm-1": 1798, "branch_groups": [{"branches": 32, "range_cm-1": [0, 470], "kinetic_energy_percent": {"O": 60, "V": 16, "Se": 16}}, {"branches": 6, "range_cm-1": [494, 590], "kinetic_energy_percent": {"O": 61, "H": 31}}, {"branches": 6, "range_cm-1": [600, 768], "kinetic_energy_percent": {"O": 59, "H": 31}}, {"branches": 2, "range_cm-1": [838, 896], "kinetic_energy_percent": {"O": 88, "Se": 10}}, {"branches": 2, "range_cm-1": [996, 1037], "kinetic_energy_percent": {"O": 76, "V": 23}}, {"branches": 2, "range_cm-1": [1642, 1671], "kinetic_energy_percent": {"H": 93}}, {"branches": 2, "range_cm-1": [3469, 3516], "kinetic_energy_percent": {"H": 95}}, {"branches": 2, "range_cm-1": [3677, 3698], "kinetic_energy_percent": {"H": 94}}], "zero_point_energy_meV_per_atom": 124.9, "vibrational_free_energy_meV_per_atom": {"50 K": 125, "100 K": 123, "200 K": 115, "298 K": 101, "600 K": 26, "1000 K": -122}, "vibrational_entropy_J_per_K_mol_atoms": {"50 K": 1.1, "100 K": 4.2, "200 K": 11.1, "298 K": 16.9, "600 K": 30.0, "1000 K": 40.9}, "isochoric_heat_capacity_J_per_K_mol_atoms": {"50 K": 2.5, "100 K": 6.9, "200 K": 12.9, "298 K": 16.3, "600 K": 20.5, "1000 K": 22.3}, "isochoric_specific_heat_at_298_K_J_per_g_K": 0.694, "mean_on_site_force_constant_N_per_m": {"V": 492, "H": 273, "Se": 524, "O": 322}, "rms_displacement_along_one_axis_at_298_K_Å": {"V": 0.084, "H": 0.211, "Se": 0.086, "O": 0.115}, "rms_displacement_along_one_axis_at_0_K_Å": {"V": 0.041, "H": 0.16, "Se": 0.038, "O": 0.064}, "rms_displacement_by_axis_at_298_K_Å": {"V": {"a": 0.095, "b": 0.092, "c": 0.074}, "H": {"a": 0.221, "b": 0.18, "c": 0.203}, "Se": {"a": 0.091, "b": 0.096, "c": 0.079}, "O": {"a": 0.118, "b": 0.115, "c": 0.114}}}, "structure": {"cell": {"a": 5.815, "b": 6.062, "c": 6.291, "alpha": 93.61, "beta": 101.22, "gamma": 116.16}, "sites": [["V", "2i", 0.2272, 0.2091, 0.1891], ["H", "2i", 0.3122, 0.7974, 0.0496], ["H", "2i", 0.4777, 0.8893, 0.2938], ["Se", "2i", 0.1524, 0.3082, 0.6596], ["O", "2i", 0.1105, 0.4016, 0.2102], ["O", "2i", 0.1271, 0.1111, 0.8584], ["O", "2i", 0.3071, 0.192, 0.5129], ["O", "2i", 0.3611, 0.9201, 0.1787], ["O", "2i", 0.3977, 0.5776, 0.8066]], "relaxed_in": "r²SCAN+U+rVV10 (U = 1 eV on V)", "starting_structure": "a calculated one from the Materials Project"}, "ground_state": {"method": "r²SCAN+U+rVV10", "program": "dft", "energy_above_hull_meV_per_atom": 8, "magnetic_order": "antiferromagnetic", "kind_of_order_is_decided_in_this_method": false}, "notes_on_the_results": {"notes": ["The zone's boundary is listed only where a wave doubles the cell. The softest mode there has 42% of its kinetic energy on Se, 33% on O and 24% on V, and moves the atoms mostly along c.", "The displacements are rough, since they rest on long waves that slide layers, chains or molecules past one another.", "The forces are those of its calculated antiferromagnetic order at 0 K.", "The remaining notes are on the crystal's structure and ground state.", "The magnetic order is undecided, since the lowest states are too close to rank with confidence.", "The gap depends on the order: in r²SCAN+U+rVV10 and on the same k-points, another state, with a net moment of 1.0 μB per formula unit, has a gap that is 0.19 eV narrower."]}, "run_times": {"this_property": ["r²SCAN+U+rVV10 single point, 244 runs (spin-polarised): from 21 s (36 atoms, 72 k-points) to 97 s (72 atoms, 36 k-points) on 16 vCPUs, summing to 3.5 h.", "PBEsol+U single point, 2 runs (36 atoms, 32 k-points, spin-polarised): 10 to 13 s each on 16 vCPUs (AMD EPYC).", "PBEsol+U search for the lowest filling of the orbitals (36 atoms, 8 k-points, spin-polarised, light settings): 23 s on 4 vCPUs (AMD EPYC).", "PBEsol+U relaxation, 2 runs (36 atoms, spin-polarised): 35 s (108 k-points, 2 steps) and 45 s (32 k-points, 13 steps) on 16 vCPUs (AMD EPYC).", "PBEsol+U single point with band energies, 3 runs (36 atoms, 108 k-points, spin-polarised): from 35 s (bands at 45 k-points) to 45 s (bands at 107 k-points) on 16 vCPUs (AMD EPYC), summing to 2.0 min.", "PBEsol+U DFPT permittivity and Born charges with their ground state (36 atoms, 48 k-points, further k-points of its own for the field's response, spin-polarised): 89 s on 16 vCPUs (AMD EPYC).", "phonopy, phonon spectrum and thermal properties from given force constants (18 atoms): 12 s on 4 vCPUs (AMD EPYC).", "phonopy, phonon density of states from given force constants (18 atoms): 6 s on 4 vCPUs (AMD EPYC).", "phonopy, phonon dispersion from given force constants (18 atoms): 2 s on 4 vCPUs (AMD EPYC).", "Together these used 58 vCPU-hours."]}}